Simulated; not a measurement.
{"formula": "C7H5Cl2NO2", "space_group": "P2_12_12_1", "property": "spin–orbit splittings at the band edges", "method": {"name": "r²SCAN with spin–orbit coupling", "program": "dft", "known_error": "In our tests on 11 semiconductors with no atom heavier than tellurium, r²SCAN's split-off energies were typically 5% under the measured ones (in Carrier and Wei, arXiv:cond-mat/0403409), while its gaps are usually too narrow, and its spin splittings have had only one test against measurement (Sakano et al., arXiv:1205.3005)."}, "notes": ["The bands, and so the gap, were made self-consistent with spin–orbit coupling, with no atom moved.", "Coordinates of k are in the reciprocal axes of the conventional cell.", "The remaining notes are on the crystal's structure and ground state.", "In a crystal of molecules, the gap in r²SCAN+rVV10 was typically 35 to 45% narrower than by G₀W₀ in our tests."], "structure": {"cell": {"a": 5.012, "b": 6.119, "c": 25.649}, "sites": [["C", "4a", -0.0109, 0.0547, 0.3743], ["C", "4a", 0.0386, 0.8953, 0.4113], ["C", "4a", 0.1176, 0.2589, 0.8578], ["C", "4a", 0.1396, 0.0545, 0.3289], ["C", "4a", 0.1633, 0.1006, 0.8201], ["C", "4a", 0.2159, 0.4235, 0.9465], ["C", "4a", 0.265, 0.2637, 0.9041], ["H", "4a", 0.0751, 0.3979, 0.0529], ["H", "4a", 0.1261, 0.0359, 0.043], ["H", "4a", 0.0498, 0.1009, 0.7842], ["H", "4a", 0.0332, 0.2318, 0.5107], ["H", "4a", 0.1647, 0.6757, 0.1191], ["O", "4a", 0.011, 0.9697, 0.537], ["O", "4a", 0.0841, 0.3874, 0.5148], ["N", "4a", 0.0633, 0.4896, 0.467], ["Cl", "4a", 0.0778, 0.2492, 0.2815], ["Cl", "4a", 0.1196, 0.9551, 0.6562]], "relaxed_in": "r²SCAN+rVV10", "starting_structure": "a measured one from the Crystallography Open Database"}, "values": {"r²SCAN_gap_without_the_coupling_eV": 3.88, "r²SCAN_gap_with_the_coupling_eV": 3.88, "valence_top_at": "near k = (0.42, 0.21, 0)", "conduction_bottom_at": "zone-boundary point k = (0, 0.5, 0)", "valence_spin_splitting_meV": 4, "conduction_spin_splitting_meV": 0}, "ground_state": {"method": "r²SCAN+rVV10", "program": "dft", "energy_above_hull_meV_per_atom": 348, "magnetic_order": "none"}, "notes_on_the_results": {"notes": ["Without the coupling, neither edge is a threefold level that lies clear of the other bands, so no split-off energy is given.", "Spins at the valence edge: the band's two branches lie 4.0 meV apart. The edge is a valley away from the k-points at which time reversal makes them meet, so it has no linear coefficient.", "Spins at the conduction edge: the band's two branches lie within 1 meV of each other. At the zone-boundary point k = (0, 0.5, 0) the level is fourfold, or nearly, so no one linear coefficient describes it.", "The remaining notes are on the crystal's structure and ground state.", "Its volume ends 7% smaller than in the measured structure from which it began. The calculation leaves out thermal and zero-point expansion."]}, "run_times": {"this_property": ["r²SCAN single point, 2 runs (68 atoms): 21 s (18 k-points) and 42 s (48 k-points) on 16 vCPUs (Intel Xeon).", "r²SCAN single point with band energies, 2 runs (68 atoms, 18 k-points): 58 s (bands at 30 k-points) and 60 s (bands at 42 k-points) on 16 vCPUs (Intel Xeon).", "r²SCAN+SOC single point with band energies (68 atoms, 18 k-points, with a search for the band edges over many further k-points): 6.3 min on 16 vCPUs (Intel Xeon).", "Together these used 2.5 vCPU-hours."]}}